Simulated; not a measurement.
{"title": "Electromigration: the electrons' wind on dissolved Si as it jumps into a vacancy of Rh", "method": "Plane-wave PAW DFT, at 570 eV with a Fermi–Dirac smearing of 0.1 eV and no spin–orbit coupling, in a cell of 64 sites at the cold lattice. r²SCAN relaxed this named jump's ends, from shaken starts, and its path, by a nudged elastic band of five images, and searched its start and top for lower electronic states. Other routes through the crystal weren't searched here. On a spline through that band, and with no further relaxation, 9 images (half of them by symmetry) gave self-consistent Hamiltonians on 5×5×5 k-points, which the program projected on s, p and d orbitals on 2×2×2. The highest energy is that of a parabola through the top three. The wind is from our own script, and not from that program. It sets each Hamiltonian into the infinite crystal, solves for the scattered waves at the Fermi level (broadened by 0.06 eV) to all orders, fills them as a current would with one relaxation time for all, and sums their work on the atom and its yielding neighbours. Between images it interpolates the Hamiltonians by a cubic, and takes more points of that wherever the force peaks. PBEsol, RPBE and LAK take the same path, scaled to each one's own volume of the crystal, and start from the same spin state. This is a jump in the bulk, whereas atoms in a thin line mostly move along its boundaries and faces. LAK's energies aren't given.", "our tests": "From cells of 64 sites to ones of 108 or 125, r²SCAN's K changed by 1 to 11% for the own atoms of Al, Cu and Mo, by 9 µΩ·cm (over half of a value near zero) for Rh's, and by 40% for Ni in NiAl. From about 100 sites to twice as many, it changed by 7% for that jump and by 4% for one of Al in CuAl2. Twice as many images changed it by 2% or less for Mn in Cu and Nb in Al3Nb, by 3 and 12 µΩ·cm (17% and nearly all, of values near zero) for Ir in IrAl and Rh in RhSi, and by 6 to 48% for Co in Cu, Rh, Ir, W and Co2Si, whose electronic state seems to switch on the way. A band of 11 images changed it by at most 5% in five crooked jumps, and twice the broadening raised Mo's by 11%. On unrelaxed jumps in PBEsol, a rough second route through the program's own linear response gave the force at the top within about 15% in Cu and Al and 35% in Mo. The single relaxation time is untested, and matters most where electrons and holes nearly cancel.", "lab check": "This method missed its lab check. Against 14 firmly measured effective charges times resistivities, nearly all in noble or simple metals, the main method had the wrong sign in 1 (sodium, whose cold cell distorted), and erred by a factor of 1.7 on average, with a wrong sign counted as tenfold. Against 14 less certain ones it had the wrong sign in 4, and the factor was 3.3. In transition metals its sign was wrong in 3 of 4. Most measurements include the direct force, and laboratories differ severalfold. We found none for Ru, Mo, Rh, Ir, W or a compound.", "host": {"formula": "Rh", "structure": "fcc", "space group": "Fm-3m (225)", "a, b and c in r²SCAN, Å": [3.802, 3.802, 3.802]}, "jump": {"sites": "from the Rh site to another", "length, Å": 2.69, "in units of a, b and c": [0.0, 0.5, 0.5]}, "result": {"about": "K is the current's work over the whole jump, divided by the jump's length, the charge e and the current density. It's negative where the atom is pushed along the electrons' flow, towards the anode, and K over the metal's resistivity is the wind's part of this jump's effective charge Z*. The field's direct force isn't in it. An element's measured Z* combines all the jumps that carry it through the crystal, and a solute's also has the flow of vacancies around it.", "the wind's coefficient K, in µΩ·cm, for a current along the jump": {"r²SCAN": 69, "PBEsol": 70, "RPBE": 70, "LAK": 64}, "K with the Fermi level 0.05 eV lower and higher, in r²SCAN": [71, 66], "direction": "As calculated, with the current along the jump, the wind pushes it against the electrons' flow in each method, and their range is 9% of their mean. K's real sign may be the opposite, since this method often had the wrong sign against the few, uncertain measurements in transition metals.", "the size of its mean force at 10 MA/cm², in r²SCAN, eV/µm": 0.069, "the highest energy over the start, with no current, eV": {"r²SCAN": 0.49, "PBEsol": 0.54, "RPBE": 0.43}, "rates": {"about": "The common logarithm of (kT/h) exp(−E/kT), per second, for this jump once the vacancy is there, with the highest energy as E. The prefactor is assumed, so it may be a power of ten or two off. In our tests, larger cells changed such barriers by up to 7%, or by up to about 2.5 powers of ten at 105 °C.", "105 °C": {"r²SCAN": 6.4, "PBEsol": 5.7, "RPBE": 7.2}, "400 °C": {"r²SCAN": 9.5, "PBEsol": 9.1, "RPBE": 9.9}}}, "along the path, in r²SCAN": {"the atom's progress along the jump at each image, Å": [-0.01, 0.33, 0.66, 1.0, 1.34, 1.68, 2.02, 2.36, 2.69], "energy at each image, eV": [0.0, 0.1, 0.28, 0.43, 0.49, 0.43, 0.28, 0.1, 0.0], "K in each stretch between images, µΩ·cm": [211, 109, 6, -49, -49, 6, 109, 211], "its nearest atoms in r²SCAN, Å": {"at the start": ["5 Rh at 2.64", "2 Rh at 2.66", "4 Rh at 2.67"], "at the top": ["4 Rh at 2.34"]}, "the whole defect's resistivity, µΩ·cm per at.%": {"by our script, with Ziman's formula, along the jump": {"at the start": 5.03, "at the middle image": 4.85}, "at the start, as a mean over directions": {"by that formula": 5.77, "by the program's own solver, in r²SCAN": 5.78}}}, "series": ["The electrons' wind on dissolved Si in conductors for wiring", "The electrons' wind on atoms that jump 2.69 Å into a vacancy of Rh"], "structures, in r²SCAN": {"crystal": {"primitive vectors, Å": [[0.0, 1.9011, 1.9011], [1.9011, 0.0, 1.9011], [1.9011, 1.9011, 0.0]], "atoms, Å": ["Rh 0 0 0"], "supercell, in primitive vectors": [[4, 0, 0], [0, 4, 0], [0, 0, 4]]}, "the jump's two sites, Å": [[0.0, 0.0, 0.0], [0.0, 1.9011, 1.9011]], "the atom and its nearest at the start, from its first site": ["Si 0 -0.004 -0.004", "Rh 0 -1.869 -1.867", "Rh 1.854 0.023 1.875", "Rh -1.855 0.024 1.876", "Rh -1.855 1.877 0.023", "Rh 1.856 1.877 0.023", "Rh 0 -1.874 1.891", "Rh 0 1.892 -1.873", "Rh -1.892 0.002 -1.889", "Rh 1.893 0.002 -1.89", "Rh -1.894 -1.891 0.002", "Rh 1.894 -1.892 0.002", "Rh 0 0 -3.799", "Rh -3.796 0.003 0.003", "Rh 3.796 0.003 0.003", "Rh 0 -3.8 0", "Rh 0 0.017 3.792", "Rh 0 3.793 0.017"], "the atom and its nearest at the top, from its first site": ["Si 0 0.951 0.951", "Rh 1.92 0.004 1.897", "Rh -1.92 1.897 0.004", "Rh 1.92 1.897 0.004", "Rh -1.92 0.004 1.898", "Rh 0 -1.874 1.882", "Rh 0 1.882 -1.874", "Rh 0 0.019 3.775", "Rh 0 3.775 0.019", "Rh -1.887 -0.009 -1.884", "Rh 1.888 1.91 3.785", "Rh -1.888 -1.885 -0.009", "Rh 1.888 3.786 1.91", "Rh -1.888 1.911 3.786", "Rh 1.888 -0.009 -1.885", "Rh -1.888 3.787 1.911", "Rh 1.888 -1.886 -0.009", "Rh 0 3.782 3.781", "Rh 0 -1.88 -1.879"]}, "run_times": ["r²SCAN relaxation of the perfect crystal (1 atoms): 4 s on 8 vCPUs (AMD EPYC).", "r²SCAN relaxations and nudged elastic band in the DFT code (63 atoms): 2,227 s on 16 vCPUs (AMD EPYC).", "r²SCAN single points along a jump, with their models in local orbitals, in the DFT code (63 atoms): 1,405 s on 16 vCPUs (Intel Xeon 6975P-C).", "PBEsol stresses of the perfect crystal, for its volume, in the DFT code (1 atoms): 6 s on 8 vCPUs (AMD EPYC).", "PBEsol single points along a jump, with their models in local orbitals, in the DFT code (63 atoms): 729 s on 16 vCPUs (AMD EPYC).", "RPBE stresses of the perfect crystal, for its volume, in the DFT code (1 atoms): 6 s on 8 vCPUs (AMD EPYC).", "RPBE single points along a jump, with their models in local orbitals, in the DFT code (63 atoms): 711 s on 16 vCPUs (AMD EPYC).", "LAK stresses of the perfect crystal, for its volume, in the DFT code (1 atoms): 7 s on 8 vCPUs (AMD EPYC).", "LAK single points along a jump, with their models in local orbitals, in the DFT code (63 atoms): 1,533 s on 16 vCPUs (Intel Xeon Platinum 8375C).", "r²SCAN residual resistivity in the DFT code (63 atoms): 110 s on 16 vCPUs (AMD EPYC)."]}